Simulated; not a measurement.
{"formula": "Bi2Ge3Te6", "space_group": "R-3m", "property": "lattice thermal conductivity", "of": {"temperature_K": 300}, "method": {"name": "harmonic phonons by finite displacements in r²SCAN+rVV10", "program": "Our DFT code for the forces and phonopy 4.13 for the interpolation, with our own scripts for the force constants and sums", "known_error": "In our tests of r²SCAN, 11 of 136 crystals with a measured structure had an imaginary mode, and in 7 crystals whose lowest mode was at 20i to 73i cm⁻¹, VASP's lay within 9 cm⁻¹ of it."}, "notes": ["The vibrations are calculated without spin–orbit coupling, which can shift them with such heavy atoms.", "The remaining notes are on the crystal's structure and ground state.", "The ground state's two gaps alone don't show whether spin–orbit coupling has inverted the bands.", "Without spin–orbit coupling, the gap in r²SCAN+rVV10 of a compound of Pb, Bi or Po can be far wider than the real one, as it is in PbTe and Bi₂Te₃.", "With spin–orbit coupling a gap in r²SCAN+rVV10 is usually too narrow, unless the bands are inverted, so it needn't be nearer the real one than the gap without."], "caution": "Some of these results are doubtful; see the notes after them.", "values": {"conductivity_W_per_m_K": null}, "structure": {"cell": {"a": 4.282, "c": 62.696}, "sites": [["Bi", "6c", 0, 0, 0.4475], ["Ge", "3a", 0, 0, 0], ["Ge", "6c", 0, 0, 0.2795], ["Te", "6c", 0, 0, 0.0803], ["Te", "6c", 0, 0, 0.191], ["Te", "6c", 0, 0, 0.3602]], "relaxed_in": "r²SCAN+rVV10", "starting_structure": "a guess, made by putting other elements into another crystal's structure, and relaxing or resizing it with learned potentials"}, "ground_state": {"method": "r²SCAN+rVV10", "program": "our DFT code", "energy_above_hull_meV_per_atom": 43, "magnetic_order": "none"}, "notes_on_the_results": {"notes": ["No conductivity was calculated, since the Boltzmann equation needs every phonon to be real.", "There are imaginary modes at 4 of the 4 wavevectors that were calculated. The lowest calculated mode is 72i cm⁻¹ at Γ. It has 64% of its kinetic energy on Ge and 33% on Te, and moves the atoms mostly perpendicular to c. Ge moves furthest. So the crystal would distort at 0 K, unless zero-point motion prevents it. Heat can make such a structure stable, which harmonic phonons can't show."]}, "run_times": {"this_property": ["Our DFT code, r²SCAN+rVV10 single point (11 atoms, 200 k-points): 25 s on 4 vCPUs (AMD EPYC).", "Our DFT code, r²SCAN+rVV10 single point, 42 runs: from 21 s (11 atoms, 200 k-points) to 2.2 min (22 atoms, 100 k-points) on 16 vCPUs (AMD EPYC), summing to 42 min.", "Our DFT code, r²SCAN DFPT permittivity and Born charges with their ground state (11 atoms, 169 k-points, 361-point k-mesh for the density and further k-points of its own for the field's response): 2.1 min on 16 vCPUs (AMD EPYC).", "phonopy, phonon spectrum and thermal properties from given force constants (11 atoms): 3 s on 4 vCPUs (AMD EPYC).", "phonopy, phonon density of states from given force constants (11 atoms): 2 s on 4 vCPUs (AMD EPYC).", "Together these used 12 vCPU-hours."]}}